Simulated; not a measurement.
{"formula": "Bi2NiMnO6", "space_group": "R3", "property": "effective masses", "method": {"name": "r²SCAN+U without spin–orbit coupling or phonons, as the bare bands' conductivity masses, averaged over each edge's carriers at 300 K", "program": "The DFT code and BoltzTraP2 26.3.1", "known_error": "We have no test on magnets, whose masses depend strongly on the functional and the U."}, "notes": ["A carrier's mass is the harmonic mean over directions.", "The distance to the next band is the least at one k-point, among the states within 0.1 eV of the edge.", "A density-of-states mass is that of one band with both spins which would hold as many carriers.", "Spin–orbit coupling on its heavy atoms can change the masses markedly.", "The moments are held in their order, which a real crystal may have lost at 300 K. Another order, even of nearly the same energy, can halve or double a heavy mass.", "These masses can depend strongly on the U, and with the same U two codes differed by a quarter in one of our tests. Real carriers in such a crystal may hop as small polarons, which are left out.", "Coordinates of k are in the reciprocal axes of the conventional cell.", "The remaining notes are on the crystal's structure and ground state.", "In our tests on oxides, the gap in r²SCAN with a U missed measured ones by 0.5 eV on average, and was about as often too wide as too narrow.", "r²SCAN+U can choose the wrong magnetic order, or give one to a crystal that really has none."], "caution": "Some of these results are doubtful; see the notes after them.", "values": {"electron_mass_mₑ": 0.7, "electron_masses_by_direction_mₑ": {"in the ab plane": 0.69, "along c": 0.72}, "electron_density_of_states_mass_mₑ": 0.88, "effective_density_of_conduction_states_at_300_K_per_cm3": 2.1e+19, "conduction_bottom_at": "zone-boundary point k = (0, 0.5, 1)", "distance_to_the_next_conduction_band_of_its_spin_eV": 1.32, "distance_to_the_conduction_bottom_of_the_other_spin_eV": 1.41, "hole_mass_mₑ": 2.9, "hole_masses_by_direction_mₑ": {"in the ab plane": 3.4, "along c": 2.3}, "hole_density_of_states_mass_mₑ": 4.9, "effective_density_of_valence_states_at_300_K_per_cm3": 2.7e+20, "valence_top_at": "near k = (0.17, 0.06, 1.44)", "distance_to_the_next_valence_band_of_its_spin_eV": 0.15, "distance_to_the_valence_top_of_the_other_spin_eV": 0.09}, "structure": {"cell": {"a": 5.507, "c": 13.533}, "sites": [["Bi", "3a", 0, 0, 0], ["Bi", "3a", 0, 0, 0.4987], ["Ni", "3a", 0, 0, 0.2246], ["Mn", "3a", 0, 0, 0.7196], ["O", "9b", 0.1052, 0.336, 0.7921], ["O", "9b", 0.1132, 0.7511, 0.2964]], "relaxed_in": "r²SCAN+U (U = 2.4 eV on Ni and 1.7 eV on Mn)", "starting_structure": "a calculated one from the Open Quantum Materials Database"}, "ground_state": {"method": "r²SCAN+U", "program": "dft", "energy_above_hull_meV_per_atom": 17, "magnetic_order": "ferromagnetic"}, "notes_on_the_results": {"notes": ["HSE06 puts the valence top at zone-boundary point k = (0, 0, 1.5), so the holes' masses may differ from these.", "The remaining notes are on the crystal's structure and ground state.", "The gap depends on the magnetic order: on the k-points of the final runs in r²SCAN+U, an order with opposed spins at +17.9 meV per Ni or Mn atom has a gap about 0.3 eV wider than the given order's."]}, "run_times": {"this_property": ["r²SCAN+U single point with band energies, 6 runs (10 atoms, 8×8×8 k-mesh, spin-polarised): from 14 s (bands at 1 k-point) to 33 s (bands at 320 k-points) on 16 vCPUs, summing to 2.6 min.", "BoltzTraP2, band interpolation and Boltzmann transport (10 atoms, 7 bands, 580 irreducible k-points): 7 s on 4 vCPUs (Intel Xeon).", "Together these used 42 vCPU-minutes."]}}